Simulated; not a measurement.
{"formula": "Ni3Ga4", "space_group": "Ia-3d", "property": "core-level shift in X-ray photoemission", "of": {"line": "Ga 2p", "reference": "gallium, in space group 64"}, "method": {"name": "r²SCAN without spin–orbit coupling, with a core electron lifted to the Fermi level on one atom in a supercell of 56 atoms, and the valence electrons relaxed (ΔSCF). Our own script subtracts the reference crystal's result", "program": "VASP 6.6.1", "known_error": "In our tests on 43 lines of metals it missed the measured shifts by 0.3 eV on average, and Pd's and Pt's in intermetallics were about 0.6 too high."}, "notes": ["The sites of Ga are numbered as the structure lists them, and a value without a site is the mean over its atoms.", "A positive shift is a higher binding energy than the reference's. The initial-state part is from the level's depth in the ground state, and the screening part is positive where the hole is screened less well than in the reference. Satellites, vibrations and surfaces are left out.", "The level's depth is from the crystal's own cell, and the screening part from two runs of the supercell with the same settings, with the hole and without. There the hole's atom is a species of its own, and the others may have softer PAW files.", "The reference was calculated at its measured structure."], "structure": {"cell": {"a": 11.339}, "sites": [["Ni", "48g", 0.125, 0.3675, 0.8825], ["Ga", "16a", 0, 0, 0], ["Ga", "48f", 0.0119, 0, 0.25]], "relaxed_in": "r²SCAN", "starting_structure": "a measured one from the Crystallography Open Database"}, "values": {"binding_energy_from_the_fermi_level_eV": 1116.53, "binding_energy_shift_eV": 0.13, "initial_state_part_eV": 0.02, "screening_part_eV": 0.11, "binding_energy_from_the_fermi_level_by_site_eV": {"Ga1": 1116.56, "Ga2": 1116.52}, "binding_energy_shift_by_site_eV": {"Ga1": 0.16, "Ga2": 0.12}, "initial_state_part_by_site_eV": {"Ga1": 0.06, "Ga2": 0.0}, "screening_part_by_site_eV": {"Ga1": 0.1, "Ga2": 0.11}, "counted_from": "the Fermi level", "reference_counted_from": "the Fermi level"}, "ground_state": {"method": "r²SCAN", "program": "our DFT code", "energy_above_hull_meV_per_atom": 13, "magnetic_order": "none"}, "run_times": {"this_property": ["VASP, r²SCAN ground state with its core levels, 2 runs: 2.0 min (4 atoms, 2,700 k-points) and 42 min (56 atoms, 5×5×5 k-mesh) on 16 vCPUs (AMD EPYC).", "VASP, r²SCAN ΔSCF core-level binding energy from a ground state and a core-hole run, 3 runs: from 2.7 min (32 atoms, 36 k-points) to 15 min (56 atoms, 32 k-points) on 16 vCPUs, summing to 28 min.", "Together these used 19 vCPU-hours.", "Its runs, timed or not, include those on its reference."]}}